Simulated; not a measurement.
{"formula": "Ta4Co5As5", "space_group": "I-4", "property": "point defect", "of": {"defect": "N on As's site", "site": ["As", "8g", 0.0946, 0.2124, 0.7512]}, "method": {"name": "HSE06 supercell at one k-point, with the atoms held where r²SCAN left them after a search in PBEsol, and corrected for its size", "program": "VASP 6.6.1, with our DFT code for the band gap and the permittivities, and pydefect 0.10.1 for the correction"}, "notes": ["Each charge's spin was chosen at a k-point that splits degenerate levels, and in PBEsol unless another came close there, so a higher one may be the true one. An electron that might trap itself beside it wasn't sought. Only the nearest neighbours are listed, so longer bonds may be left out.", "HSE06 may make the gap of a non-magnetic compound of Co far too wide, as it does pyrite's by over 1 eV, so levels may lie nearer one edge or both than is given.", "The remaining notes are on the crystal's structure and ground state.", "The gap in r²SCAN is typically 20 to 30% too narrow, by our tests."], "caution": "Some of these results are doubtful; see the notes after them.", "values": {"host_band_gap_eV": 1.89, "stable_charges": null, "transition_levels": [{"charges": "+3/+1", "above_valence_band_eV": null, "below_conduction_band_eV": null}, {"charges": "+1/0", "above_valence_band_eV": 1.07, "below_conduction_band_eV": 0.82}, {"charges": "0/-2", "above_valence_band_eV": 1.17, "below_conduction_band_eV": 0.71}, {"charges": "-2/-4", "above_valence_band_eV": null, "below_conduction_band_eV": null}]}, "structure": {"cell": {"a": 8.854, "c": 5.656}, "sites": [["Ta", "8g", 0.0979, 0.2003, 0.2517], ["Co", "2a", 0, 0, 0], ["Co", "8g", 0.1061, 0.7095, 0.4876], ["As", "2c", 0, 0.5, 0.25], ["As", "8g", 0.0946, 0.2124, 0.7512]], "relaxed_in": "r²SCAN", "starting_structure": "a calculated one from the Open Quantum Materials Database"}, "ground_state": {"method": "r²SCAN", "program": "our DFT code", "energy_above_hull_meV_per_atom": 0, "magnetic_order": "none"}, "notes_on_the_results": {"notes": ["Charges from +4 to −4 were calculated, in a supercell of 56 atoms whose images lie 10.5 Å apart. There, at one mean-value k-point, away from Γ, VASP relaxed 41 defect structures with PBEsol, and then, with r²SCAN, the best at each charge that the defect held. A relaxation stops, often at its first step in the second functional, once it is predicted to gain under 4 meV more in the first or 8 meV in the second, and that gain is counted. One that runs out of steps may have up to 50 meV left. The size correction (after Kumagai and Oba) uses a static permittivity of 25. Of two sites it is on the one that is lowest at a charge of 0, by 0.02 eV in PBEsol. Its other charges were started only there, and on another site its levels may differ.", "VASP then ran HSE06 on nine of the defect's structures and on the perfect cell, with the atoms held. Those are the states that were stable in r²SCAN or might become so, and the hybrid hasn't tested any other charge. The valence-band top is the perfect cell's highest level, moved by r²SCAN's step from its k-point to the true top, and the gap of 1.9 eV is HSE06's by our DFT code. These values leave out spin–orbit coupling, which narrows the ground state's gap by 0.02 eV.", "The study in r²SCAN has these doubts. At a charge of +2 the search missed a lower structure, that of the next charge, so its energy and levels aren't settled. That charge may be the lowest in mid-gap, so the energy there isn't settled. The hybrid ran only on its structures, so a level beside a charge of +2 isn't settled here either.", "A carrier is widely spread in the hybrid. In so small a cell its exchange with itself and the size correction then make its level too deep, so that isn't settled.", "As the Fermi level rises through the gap, the defect's charge seems to go from +3 to +1, then 0, then −2, then −4. (+3/+1) isn't settled, and came out 0.96 eV above the valence-band top and 0.92 eV below the conduction-band bottom. It takes more than one electron at once, but there the charge +2 lies 0.02 eV higher, so near that a negative U isn't shown. (+1/0) lies 1.07 eV above the valence-band top and 0.82 eV below the conduction-band bottom. (0/−2) lies 1.17 eV above the valence-band top and 0.71 eV below the conduction-band bottom. It takes more than one electron at once, but there the charge −1 lies 0.02 eV higher, so near that a negative U isn't shown. (−2/−4) isn't settled, and came out 1.84 eV above the valence-band top and 0.04 eV below the conduction-band bottom. It takes more than one electron at once, but there the charge −3 lies 0.09 eV higher, so near that a negative U isn't shown.", "Counting from the valence-band top, the study from r²SCAN's energies, in the same gap, has (+3/+1) at 0.72 eV; (+1/0) at 0.77 eV; (0/−2) at 1.28 eV. Not all of that study's levels are settled.", "At a charge of 0, it has 2 Co at 2.10 to 2.21 Å and 5 Ta at 2.39 to 2.85 Å, where As had 4 Co at 2.39 to 2.49 Å and 5 Ta at 2.80 to 2.90 Å (of which 2 Co are now 2.67 to 2.73 Å away), and lies 0.5 Å off the site. At a charge of +1, with one unpaired electron and 63% of the atoms' spin on one Co, it has 3 Co at 2.08 to 2.51 Å and 5 Ta at 2.45 to 2.82 Å, where As had 4 Co at 2.39 to 2.49 Å and 5 Ta at 2.80 to 2.90 Å (of which 1 Co is now 2.65 Å away), and lies 0.4 Å off the site. At a charge of −2, it has 3 Co at 1.98 to 2.54 Å and 2 Ta at 2.03 to 2.08 Å, where As had 4 Co at 2.39 to 2.49 Å and 5 Ta at 2.80 to 2.90 Å (of which 3 Ta are now 3.35 to 3.73 Å away and 1 Co is now 3.72 Å away), and lies 1.2 Å off the site. At a charge of +3, with three unpaired electrons and 72% of the atoms' spin on three Co, it has 3 Co at 1.86 to 2.07 Å and 2 Ta at 2.16 to 2.30 Å, where As had 4 Co at 2.39 to 2.49 Å and 5 Ta at 2.80 to 2.90 Å (of which 3 Ta are now 3.25 to 3.47 Å away and 1 Co is now 3.68 Å away), and lies 0.9 Å off the site, and one Co atom has moved 1.2 Å off its site. At a charge of −4, it has 1 Co at 1.91 Å and 3 Ta at 2.04 to 2.09 Å, where As had 4 Co at 2.39 to 2.49 Å and 5 Ta at 2.80 to 2.90 Å (of which 2 Ta are now 3.61 to 3.67 Å away and 3 Co are now 3.22 to 3.31 Å away), and lies 1.4 Å off the site, and one Co atom has moved 0.9 Å away from the defect's site.", "At a charge of +3, HSE06 leaves a force of 0.9 eV/Å, net of any in the perfect cell, on an atom, so that state might gain up to some tenths of an eV by relaxing. At a charge of −4 a carrier has a wide orbital, which in so small a cell gains up to 0.15 eV too much by exchange with itself, so it may be bound that much less.", "That near the conduction-band bottom, and at so high a charge, (−2/−4) may not lie in the gap at all, given the error of the correction for the cell's size."], "on_the_method": {"known_error": "This sort of defect wasn't checked systematically, but donors' levels deeper than 0.1 eV were 0.3 eV from measured ones on average, and anion vacancies' 0.5 eV."}}, "run_times": {"this_property": ["Our DFT code, r²SCAN single point (14 atoms, 45 k-points): 15 s on 4 vCPUs (AMD EPYC).", "Our DFT code, HSE06 single point with band energies (14 atoms, 81 k-points, bands at 7 k-points): 3.9 min on 16 vCPUs (AMD EPYC).", "Our DFT code, r²SCAN single point with band energies (14 atoms, 5×5×5 k-mesh, bands at 4 k-points): 26 s on 4 vCPUs (AMD EPYC).", "Our DFT code, r²SCAN DFPT Γ-point phonons, permittivity and Born charges with their ground state (14 atoms, 96 k-points, further k-points of its own for the field's response): 77 s on 16 vCPUs (AMD EPYC).", "pydefect, finite-size charge corrections, 58 runs: 1 to 6 s each on 4 vCPUs (AMD EPYC), summing to 2.5 min.", "Its runs, timed or not, include those on the perfect crystal, and the semilocal search for the defect's structures."]}}